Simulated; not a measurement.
{"formula": "Ag5(PO4)Se", "space_group": "P4/nmm", "property": "point defect", "of": {"defect": "interstitial H"}, "method": {"name": "r²SCAN supercell at one k-point, searched from several starting structures in PBEsol, corrected for its size, and set against HSE06's band edges", "program": "VASP 6.6.1, with our DFT code for the band edges and the permittivity, and pydefect 0.10.1 for the correction", "known_error": "Hydrogen's levels were 0.07 eV from measured ones on average in eight semiconductors; formation energies were 0.5 eV off for Schottky and Frenkel pairs, nearly all in halides, and a like calculation of neutral oxygen vacancies was 0.8 eV off."}, "notes": ["Charges from +1 to −1 were calculated, in a supercell of 66 atoms whose images lie 9.7 Å apart. There, at one mean-value k-point, away from Γ, VASP relaxed twelve defect structures with PBEsol, and then, with r²SCAN, the best at each charge that the defect held. A relaxation stops, often at its first step in the second functional, once it is predicted to gain under 4 meV more in the first or 8 meV in the second, and that gain is counted. One that runs out of steps may have up to 50 meV left. The size correction (after Kumagai and Oba) uses a static permittivity of 10.4 to 15.1 by axis.", "H₂ and O₂ are taken as no richer than at 1000 K and 1 bar, and all else is at 0 K. Steam and hydrogen's other gaseous compounds are counted only as solids at 0 K, so in a crystal that hydrogen reduces easily the true formation energy is higher.", "Only its likeliest places were calculated, so a lower one may have been missed. Only the nearest neighbours are listed, so longer bonds may be left out.", "The remaining notes are on the crystal's structure and ground state.", "r²SCAN puts Cu's and Ag's filled d levels too high, so such a compound's gap is typically 0.8 to 1.5 eV too narrow, and can close."], "values": {"host_band_gap_eV": 1.35, "stable_charges": [1, 0], "transition_levels": [{"charges": "+1/0", "above_valence_band_eV": 1.33, "below_conduction_band_eV": 0.02, "kind": "shallow donor"}], "formation_energy_with_fermi_level_at_valence_band_top_eV": {"+1": 0.06, "0": 1.39, "-1": 3.3}, "formation_energy_with_fermi_level_in_mid_gap_eV": 0.73, "growth_for_these_energies": {"favours_the_defect": "most", "chemical_potentials_from_elements_at_0_K_eV": {"H": -0.86}, "in_equilibrium_with": ["elemental Ag", "solid Ag₂Se from the Materials Project", "solid H₃PO₄ from the Materials Project"]}}, "structure": {"origin_choice": 2, "cell": {"a": 6.872, "c": 7.29}, "sites": [["Ag", "2c", 0.25, 0.25, 0.0308], ["Ag", "8j", 0.032, 0.032, 0.3053], ["P", "2a", 0.75, 0.25, 0], ["O", "8i", 0.25, 0.5656, 0.8775], ["Se", "2c", 0.25, 0.25, 0.5082]], "relaxed_in": "r²SCAN", "starting_structure": "a calculated one from the Materials Project"}, "ground_state": {"method": "r²SCAN", "program": "our DFT code", "energy_above_hull_meV_per_atom": 0, "magnetic_order": "none"}, "notes_on_the_results": {"notes": ["Aligned by the mean electrostatic potential, HSE06's valence-band top lies 0.53 eV below r²SCAN's, and its conduction-band bottom 0.22 eV above r²SCAN's, whose gap is 0.60 eV with the supercell's settings. Unless it is said below, a deep level stays put while those edges move, so its depth changes by that edge's shift.", "The level (+1/0) is shallow: no deeper state of its electron was found by a search that began in PBEsol, and a hydrogen-like model with a calculated band mass of 0.29 free-electron masses binds it by roughly 0.023 eV. No negative state was found to be stable in the gap (though the crossing (+1/−1) lies only 0.27 eV inside the conduction band).", "At a charge of +1, it has 1 O at 0.98 Å.", "At a charge of −1 it or the atoms near it can rearrange, but the best such structure that was found misses being stable by 0.56 eV where it comes nearest: it has 3 Ag at 1.73 to 1.86 Å.", "From H₂ gas at 1000 K and 1 bar, whatever else that would form, H⁺ costs −0.09 eV with the Fermi level at the valence-band top."]}, "run_times": {"this_property": ["Our DFT code, r²SCAN single point (22 atoms, 36 k-points): 24 s on 4 vCPUs (Intel Xeon).", "Our DFT code, HSE06 single point with band energies (22 atoms, 54 k-points, bands at 1 k-point): 3.4 min on 16 vCPUs (Intel Xeon).", "Our DFT code, r²SCAN single point with band energies (22 atoms, 54 k-points, bands at 4 k-points): 37 s on 4 vCPUs (Intel Xeon).", "Our DFT code, r²SCAN DFPT Γ-point phonons, permittivity and Born charges with their ground state (22 atoms, 5×5×5 k-mesh, 8×8×8 k-mesh for the density and further k-points of its own for the field's response): 18 s on one H100 GPU.", "pydefect, finite-size charge corrections, 12 runs: 2 to 3 s each on 4 vCPUs, summing to 25 s.", "Its runs, timed or not, include those on the perfect crystal, and any on an element, but not those behind its hull of competing phases."]}}